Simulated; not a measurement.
{"formula": "CuIn5Se4S4", "space_group": "P-42m", "property": "lattice thermal conductivity", "of": {"temperature_K": 600}, "method": {"name": "the phonons' Boltzmann equation with three-phonon, four-phonon and isotope scattering, and wave-like tunnelling between branches, on forces from r²SCAN+rVV10", "program": "The DFT code, phono3py 4.13 and FourPhonon 1.3, with our own scripts for the force constants", "known_error": "In our test of r²SCAN near 300 K on 7 crystals with such strongly damped phonons, it was typically a factor of 1.4 from the measured value, and mostly too low."}, "notes": ["Se and S are ordered here on sites with like surroundings, over which a real sample may mix them at random. The conductivity is the ordered model's. Scattering by disorder is left out, so the disordered alloy's may be several times lower, above all where it mixes unlike masses.", "The conductivity is a mean over directions, for the perfect lattice as it is at 0 K, whether or not that survives to this temperature.", "The force constants were fitted to the forces in 100 randomly displaced supercells, with Born charges found by perturbation theory with r²SCAN.", "The strongest bonds set the cubic forces' share, which says little of a loosely held atom.", "The carriers' medians are weighted by the heat that each mode carries, and that of the free path needn't be the product of the other two. These medians follow whichever modes still carry the heat, so more scattering can raise them.", "Branches are counted from the lowest at each wavevector.", "The phonons' mesh has 605 wavevectors, and a listed mode's share of the heat is that of all its equivalent wavevectors together. The modes nearest Γ also stand for the longer waves that the mesh misses, so their shares, and those of the lowest frequencies, depend on the mesh. The four-phonon rates are sampled at random, so the lifetime and share of a mode that is scattered mostly that way can be far off.", "Tunnelling between branches is in the conductivity, and is left out of the shares of the heat and of the medians.", "An element's sites are numbered in the order in which the structure lists them.", "Wavevectors q are in the reciprocal axes of the conventional cell.", "The remaining notes are on the crystal's structure and ground state.", "r²SCAN+rVV10 puts Cu's and Ag's filled d levels too high, so such a compound's gap is typically 0.6 to 1.1 eV too narrow, and can close."], "caution": "Some of these results are doubtful; see the notes after them.", "values": {"conductivity_W_per_m_K": 1.6, "conductivity_by_axis_W_per_m_K": {"a": 1.8, "b": 1.8, "c": 1.3}, "isotopically_pure_conductivity_W_per_m_K": 1.6, "conductivity_in_100_nm_grains_W_per_m_K": 1.2, "conductivity_by_axis_within_one_100_nm_grain_W_per_m_K": {"a": 1.3, "b": 1.3, "c": 0.9}, "frequency_below_which_heat_is_carried_in_100_nm_grains_cm-1": {"50%": 37, "90%": 73}, "percent_of_heat_by_the_lowest_three_branches_in_100_nm_grains": 62, "lattice_thermal_diffusivity_mm2_per_s": 1.0, "isochoric_heat_capacity_MJ_per_m3_K": 1.58, "heat_carriers": {"median_free_path_nm": 26, "median_speed_km_per_s": 1.8, "median_lifetime_ps": 15, "percent_of_heat_capacity_that_carries_half_the_heat": 0.9}, "frequency_below_which_heat_is_carried_cm-1": {"50%": 31, "90%": 67}, "percent_of_heat_by_frequency_cm-1": {"0 to 20": 27, "20 to 30": 21, "30 to 40": 17, "40 to 50": 14, "50 to 60": 7, "60 to 70": 5, "70 to 80": 3, "80 to 90": 1, "over 90": 4}, "percent_of_heat_by_branch": {"1": 27, "2": 22, "3": 22, "4": 6, "5": 5, "6": 2, "7 to 42": 16}, "modes_that_carry_the_most_heat": [{"branch": 3, "at": "q = (1/11, 0, 0)", "equivalent_wavevectors": 4, "frequency_cm-1": 17, "speed_km_per_s": 3.2, "lifetime_ps": 56, "percent_of_heat": 5.3}, {"branch": 3, "at": "q = (1/11, 0, 1/5)", "equivalent_wavevectors": 8, "frequency_cm-1": 28, "speed_km_per_s": 3.2, "lifetime_ps": 23, "percent_of_heat": 4.1}, {"branch": 1, "at": "q = (1/11, 0, 0)", "equivalent_wavevectors": 4, "frequency_cm-1": 12, "speed_km_per_s": 2.2, "lifetime_ps": 74, "percent_of_heat": 3.2}, {"branch": 2, "at": "q = (1/11, 0, 0)", "equivalent_wavevectors": 4, "frequency_cm-1": 13, "speed_km_per_s": 2.4, "lifetime_ps": 53, "percent_of_heat": 2.9}, {"branch": 1, "at": "q = (1/11, 0, 1/5)", "equivalent_wavevectors": 8, "frequency_cm-1": 12, "speed_km_per_s": 1.5, "lifetime_ps": 63, "percent_of_heat": 2.3}, {"branch": 3, "at": "q = (0, 0, 1/5)", "equivalent_wavevectors": 2, "frequency_cm-1": 19, "speed_km_per_s": 3.1, "lifetime_ps": 41, "percent_of_heat": 2.1}, {"branch": 3, "at": "q = (1/11, 1/11, 0)", "equivalent_wavevectors": 4, "frequency_cm-1": 29, "speed_km_per_s": 3.5, "lifetime_ps": 20, "percent_of_heat": 1.9}, {"branch": 1, "at": "q = (2/11, 1/11, 0)", "equivalent_wavevectors": 8, "frequency_cm-1": 20, "speed_km_per_s": 2.5, "lifetime_ps": 22, "percent_of_heat": 1.8}], "heat_capacity_weighted_anharmonic_linewidth_percent_of_frequency": 4.1, "that_linewidth_without_four_phonon_scattering_percent": 2.1, "cubic_forces_at_classical_thermal_displacements_percent_of_harmonic": 29, "four_phonon_percent_of_heat_carrying_phonons_scattering": 29, "tunnelling_percent_of_conductivity": 10}, "structure": {"cell": {"a": 5.673, "c": 11.212}, "sites": [["Cu", "1a", 0, 0, 0], ["In", "1b", 0.5, 0.5, 0.5], ["In", "4m", 0, 0.5, 0.2256], ["Se", "4n", 0.2243, 0.2243, 0.3782], ["S", "4n", 0.2512, 0.2512, 0.8993]], "relaxed_in": "r²SCAN+rVV10", "starting_structure": "a calculated one, made by putting other elements into a structure from the Materials Project or the Crystallography Open Database and relaxing it with the learned potential PET-OMat"}, "ground_state": {"method": "r²SCAN+rVV10", "program": "dft", "energy_above_hull_meV_per_atom": 32, "magnetic_order": "none"}, "notes_on_the_results": {"notes": ["The conductivity would be 53% higher without four-phonon scattering, and unchanged in the relaxation-time approximation.", "Our own correction for the longest sound waves, which phono3py's mesh samples poorly, gives 12% of the conductivity.", "The grains' walls are taken to scatter every phonon. The conductivity in grains includes 0.16 W/(m K) of tunnelling, which was calculated again with the walls' scattering added to the modes' widths. The values by axis within one grain include tunnelling.", "Tunnelling isn't calculated again for the mean values without four-phonon scattering and with one isotope of each element, but is held at 0.16 W/(m K).", "By the fitted force constants, the lowest optical mode at Γ is 43 cm⁻¹, moving the atoms mostly perpendicular to c, with 63% of its kinetic energy on In (62% on In2), 17% on Se and 11% on S; and the lowest mode of the waves that double the cell, at Z, is 27 cm⁻¹, moving the atoms mostly perpendicular to c, with 61% of its kinetic energy on In (45% on In2 and 15% on In1) and 38% on Se. Under 40 cm⁻¹ the fit can be off by tens of cm⁻¹, and can hide a weak instability. A mode can be low because its atoms are heavy, so these shares needn't show which atom is held most loosely.", "At 600 K its phonons are strongly damped. Heat then also shifts their frequencies, which is left out, and can change the value by a third or more.", "A separate calculation of its harmonic spectrum, by frozen waves, found no imaginary mode at its own wavevectors."]}, "run_times": {"this_property": ["Drawing of randomly displaced supercells: 2 s on 4 vCPUs (AMD EPYC).", "r²SCAN+rVV10 single point, 104 runs: from 9 s (42 atoms, 6 k-points) to 35 s (70 atoms, 2×2×2 k-mesh) on 16 vCPUs (AMD EPYC), summing to 33 min.", "r²SCAN DFPT permittivity and Born charges with their ground state (14 atoms, 100 k-points, further k-points of its own for the field's response): 66 s on 16 vCPUs (AMD EPYC).", "phono3py and FourPhonon, phonon Boltzmann transport with three-phonon scattering and randomly sampled four-phonon processes, after a fit of force constants to given forces (14 atoms, 605 three-phonon q-points): 4.3 min on 16 vCPUs (AMD EPYC).", "Together these used 10 vCPU-hours."]}}